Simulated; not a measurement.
{"formula": "Ni2Rh", "space_group": "Immm", "property": "plasma frequency and Fermi velocity", "method": {"name": "r²SCAN", "program": "The DFT code and BoltzTraP2 26.3.1", "known_error": "In our tests on 28 metals, its plasma frequencies missed the measured ones by 13% in the median and were mostly too high, most of all in the magnets Fe and FeSn, at 1.7 and 2.6 times the measured."}, "notes": ["BoltzTraP2 interpolated the bands from 903 irreducible k-points. The sums over the Fermi surface are at 300 K, without spin–orbit coupling. The plasma frequency is Drude's, unscreened. All electrons are taken to have one mean free path λ, which isn't calculated. Correlations that make electrons heavier are left out.", "These are the figures of the magnetic order that is given, and can change much with that order.", "The remaining notes are on the crystal's structure and ground state.", "r²SCAN can give a metal moments that are too large, or that the real one lacks, and can choose the wrong order."], "caution": "The crystal's structure or ground state is in some doubt; see the notes after the results.", "structure": {"cell": {"a": 2.591, "b": 3.582, "c": 7.647}, "sites": [["Ni", "4i", 0, 0, 0.3317], ["Rh", "2a", 0, 0, 0]], "relaxed_in": "r²SCAN", "starting_structure": "a calculated one, made by putting other elements into a structure from the Materials Project or the Crystallography Open Database and relaxing it with the learned potential PET-OMat"}, "values": {"plasma_frequency_eV": 6.04, "rms_fermi_velocity_1e5_m_per_s": 4.71, "resistivity_times_mean_free_path_1e-16_ohm_m2": 7.5, "lowest_plasma_frequency_eV": 5.49, "highest_plasma_frequency_eV": 6.77, "resistivity_times_mean_free_path_along_best_axis_1e-16_ohm_m2": 5.48, "resistivity_times_mean_free_path_along_worst_axis_1e-16_ohm_m2": 10.5, "spin_polarisation_of_current_percent": 30}, "ground_state": {"method": "r²SCAN", "program": "dft", "energy_above_hull_meV_per_atom": 6, "magnetic_order": "ferromagnetic"}, "notes_on_the_results": {"notes": ["The plasma frequency is 6.77 eV along a, 5.80 along b and 5.49 along c, with a root mean square of 6.04.", "The resistivity times λ is 5.48 × 10⁻¹⁶ Ω m² along a, 8.18 along b and 10.5 along c, with a harmonic mean of 7.50.", "The mean plasma frequency is 4.87 eV for the majority spin and 3.58 eV for the minority spin, which add in squares. In these sums the two spins have 0.17 and 0.58 states per eV and atom, with root-mean-square velocities of 7.96 and 3.17 × 10⁵ m/s. With one relaxation time, the current's spin polarisation is 30%, in favour of the majority spin.", "The remaining notes are on the crystal's structure and ground state.", "The ground state leaves out spin–orbit coupling, which is strong on Rh, and can change or remove the moments, and with them the order and any gap."]}, "run_times": {"this_property": ["r²SCAN single point with band energies, 3 runs (3 atoms, 6,000 k-points, spin-polarised): from 15 s (bands at 320 k-points) to 19 s (bands at 322 k-points) on 16 vCPUs (AMD EPYC), summing to 50 s.", "BoltzTraP2, band interpolation and Boltzmann transport, 2 runs (3 atoms, 12 bands): 30 s (322 irreducible k-points) and 32 s (903 irreducible k-points) on 4 vCPUs (AMD EPYC).", "Together these used 17 vCPU-minutes."]}}